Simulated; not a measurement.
{"formula": "Sr5Sb2OS", "space_group": "P4/mmm", "property": "Bader charges", "method": {"name": "r²SCAN+rVV10, with Bader's analysis of the density", "program": "our DFT code", "known_error": "In our tests on over 100 crystals, our DFT code's and VASP's mean charges of an element differed by 0.01 e in the median, and by about 0.3 e at most, in perchlorates, where our DFT code's match a calculation with all the electrons."}, "notes": ["Sites are numbered by element in the order of the structure's list, and are given only where an element's atoms differ by 0.05 e or more.", "A Bader charge is not an oxidation state: in a salt it's usually smaller, and in an alloy it also counts how the atoms share the space.", "Our own script averages the atoms' charges, and gives any maximum of the density on a bond between two like atoms of a non-metal or metalloid to those atoms.", "The values leave out spin–orbit coupling.", "The remaining notes are on the crystal's structure and ground state.", "The gap in r²SCAN+rVV10 is typically 20 to 30% too narrow, by our tests.", "With spin–orbit coupling a gap in r²SCAN+rVV10 is usually too narrow, so it needn't be nearer the real one than the gap without."], "values": {"mean_charges_e": {"Sr": 1.44, "Sb": -2.04, "O": -1.54, "S": -1.58}, "charges_of_unlike_sites_e": {"Sr1": 1.54, "Sr2": 1.38, "Sr3": 1.44}, "mean_basin_volumes_Å3": {"Sr": 20.3, "Sb": 54.7, "O": 16.5, "S": 45.5}}, "structure": {"cell": {"a": 4.852, "c": 11.596}, "sites": [["Sr", "1a", 0, 0, 0], ["Sr", "2e", 0, 0.5, 0.5], ["Sr", "2h", 0.5, 0.5, 0.2475], ["Sb", "2g", 0, 0, 0.2911], ["O", "1d", 0.5, 0.5, 0.5], ["S", "1c", 0.5, 0.5, 0]], "relaxed_in": "r²SCAN+rVV10", "starting_structure": "a calculated one from the Alexandria database"}, "ground_state": {"method": "r²SCAN+rVV10", "program": "our DFT code", "energy_above_hull_meV_per_atom": 70, "magnetic_order": "none"}, "run_times": {"this_property": ["Our DFT code, r²SCAN+rVV10 single point with Bader charges (9 atoms, 144 k-points): 21 s on 4 vCPUs (AMD EPYC)."]}}